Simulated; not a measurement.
{"property": "adsorption energy", "adsorbate": "SiH3(NMe2)", "adsorbate_name": "(dimethylamino)silane", "adsorbate_formula": "C2H9NSi", "surface": "bare Mo(110)", "series": ["Adsorption of the dimethylaminosilanes on bare Mo(110), changing the number of amino groups", "Adsorption of the monoaminosilanes on bare Mo(110), changing the amino group", "Adsorption of SiH3(NMe2) on the close-packed faces of bare metals, changing the metal", "Adsorption of SiH3(NMe2) on the metals, nitrides and oxides that meet in selective deposition, changing the surface"], "definition": "The energy of the slab with one adsorbate, less those of the relaxed clean slab and the free adsorbate, so that a negative one means binding. It has no zero-point, thermal or spin–orbit term.", "method": "Plane-wave PAW DFT, with a dipole correction and Gaussian smearing of 0.2 eV, extrapolated to none. r²SCAN+rVV10 relaxed the slabs at a cutoff of 570 eV with a Γ-centred 3×3 mesh. rev-vdW-DF2 and vdW-DF2 each relaxed the lowest structure and its references again, with no search of its own (so a looser form may be lower in it) and with the slab scaled to its own lattice, at 510 eV (570 for vdW-DF2). The free adsorbate is in a box, at Γ with 0.01 eV of smearing, relaxed from a conformer that the learned potential OrbMol chose. The DFT code's cutoffs are the middle of a smooth edge, and its single points have its search for lower electronic states. The slab's runs have no spin.", "slab": "The slab was cut from the bulk crystal, with 4 atomic layers. The lowest 2 are held at the bulk's places. Its cell has 64 Mo, and one adsorbate on one side, which is 0.89 per nm².", "search": "The learned potential PET-MAD with D3 and another learned potential proposed poses from 240 starts and 48 further moves. DFT took a few steps in 13 trials, and went on to relax 5. The search was for the whole molecule, and didn't look for its reactions, whose products may lie much lower. Starts were put in contact, so a barrier may lie between the gas and a structure here.", "known_errors": "Against 16 measured energies of NH₃ and small organic molecules on Cu, Ag, Au and Pt, r²SCAN+rVV10 failed our check. It missed them by 0.22 eV on average (31% of their mean), always binding too strongly, and changes between like cases by 0.22 eV (42%). The other methods' errors in the energies were 11% in rev-vdW-DF2, 34% in vdW-DF2 and 55% in RPBE (4 cases). None of those adsorbates had Si. Against the RPA on its own structures, on Cu, Ru, Mo and TiN, r²SCAN+rVV10 bound molecules more strongly by 0.42 eV on average (44%, in 38 cases), and atoms and radicals by 0.45 eV (12%, in 17). rev-vdW-DF2 did so by 21% and 13%. In 70 random cases, two searches that were at least as thorough as this one differed by over 0.05 eV in five (by up to 1.2 eV, or about 50%), and in a sixth only one of them found a minimum with the molecule whole. So a lower structure is missed in a few per cent or more. In 25 cases, 1.3 to 2 times the area moved the energy by 0.02 eV on average (1%), and 0.19 at most. On ten metallic faces two more held layers moved CO's and O's energies by 0.06 eV on average (2%), and by 0.13 at most.", "adsorption_energy_eV": {"r²SCAN+rVV10": -3.34, "rev-vdW-DF2": -3.0, "vdW-DF2": -1.75}, "agreement": "The 3 functionals agree on the sign. They span 1.59 eV, or 48% of r²SCAN+rVV10's value.", "lower_product_from_another_start": {"about": "So in r²SCAN+rVV10 the whole adsorbate is at best metastable. The barrier to this wasn't calculated and may be high, and other products may lie lower.", "binding": "It is split into C2H6NSi (bonded to the surface's Mo) and 3 × H (bonded to the surface's Mo). Within the adsorbate 3 Si–H bonds opened.", "energy_from_the_same_zero_eV": {"r²SCAN+rVV10": -4.09, "rev-vdW-DF2": -3.67, "vdW-DF2": -2.75}}, "log10_of_the_desorption_rate_per_s": {"about": "Only an estimate, which takes the binding energy for the barrier. Its prefactor of 1e16 per second is assumed, and could be off by two or three powers of ten. Each 0.1 eV of error in the energy is about another, and r²SCAN+rVV10 mostly binds too strongly, so the true rate is probably higher, and may lie outside the range. A reaction may come first.", "150 °C": {"r²SCAN+rVV10": -24, "range_over_the_functionals": [-24, -5]}, "300 °C": {"r²SCAN+rVV10": -13, "range_over_the_functionals": [-13, 1]}}, "in_r²SCAN+rVV10": {"geometry": {"about": "A bond here is a distance within 0.4 Å of the sum of two covalent radii, or 0.3 Å with H.", "binding": "Its Si is bonded to 2 Mo of the surface; 2 of its H are each bonded to 1 Mo of the surface; its N is bonded to 1 Mo of the surface.", "bonds_to_the_surface": {"adsorbate Si (which had bonds to 3 H and 1 N) to surface Mo": {"ang": [2.54, 2.54], "bond_index_ICOBI": [0.4, 0.4]}, "adsorbate H (which had bonds to 1 Si) to surface Mo": {"ang": [1.82, 1.82], "bond_index_ICOBI": [0.32, 0.32]}, "adsorbate N (which had bonds to 2 C and 1 Si) to surface Mo": {"ang": [2.3], "bond_index_ICOBI": [0.36]}}, "height_of_its_lowest_Si_over_the_outermost_Mo_ang": 2.01, "its_most_changed_bonds_free_and_adsorbed_ang": {"Si–H": [[1.483, 1.712], [1.483, 1.711], [1.496, 1.493]], "Si–N": [[1.717, 1.844]], "C–N": [[1.45, 1.474], [1.45, 1.474]]}, "angles_free_and_adsorbed_deg": {"at its bonded N": [[112.9, 120.3, 120.3], [107.2, 115.7, 115.8]]}, "largest_move_in_the_slab_but_for_H_ang": {"Mo": 0.14}, "shortest_distance_to_its_periodic_images_ang": 6.5}, "parts_of_the_energy_eV": {"straining_the_slab": 0.19, "straining_the_adsorbate": 2.15, "between_its_periodic_images_without_the_slab": 0.0, "joining_the_two_in_those_shapes": -5.68}, "rVV10's_term_within_the_whole_eV": -0.56, "bader_charges_e": {"net_on_the_adsorbate's_atoms": -0.66, "at_its_closest_bonds_before_and_after": {"adsorbate Si (which had bonds to 3 H and 1 N)": [2.9, 1.92], "adsorbate H (which had bonds to 1 Si)": [-0.7, -0.58], "adsorbate N (which had bonds to 2 C and 1 Si)": [-1.54, -1.44], "surface Mo": [-0.07, 0.14]}}, "dipole_of_the_free_adsorbate_debye": 1.03, "work_function_clean_and_covered_eV": [4.74, 4.1], "d_band_centre_of_the_clean_site_from_the_fermi_level_eV": {"Mo": -0.22}, "other_relaxed_structures": [{"binding": "Its Si is bonded to 3 Mo of the surface; 3 of its H are each bonded to 1 Mo of the surface.", "closest_bonds": ["adsorbate Si (which had bonds to 3 H and 1 N) to surface Mo, 2.49 Å", "adsorbate Si (which had bonds to 3 H and 1 N) to surface Mo, 2.52 Å"], "energy_from_the_same_zero_eV": -3.12}], "structure": {"about": "In Å, from the slab's nearest atom, with z along the outward normal.", "cell_ang": [[10.891, 0.0, 0.0], [-3.63, 10.268, 0.0], [0.0, 0.0, 28.0]], "adsorbate": ["Si 0.67 1.46 1.97", "H 1.70 2.81 1.80", "H -0.27 0.04 1.80", "H 1.21 1.07 3.31", "C -1.91 1.84 3.05", "N -0.81 2.51 2.34", "C -0.53 3.77 3.05", "H -2.81 2.46 2.99", "H -1.65 1.70 4.11", "H -2.12 0.87 2.61", "H -1.40 4.43 2.99", "H -0.31 3.57 4.10", "H 0.32 4.29 2.61"], "nearest_atoms_of_the_slab": ["Mo 0.00 0.00 0.00", "Mo 1.82 2.58 0.00", "Mo -1.00 2.64 0.05", "Mo 0.89 5.17 -0.07", "Mo -2.76 0.02 -0.07", "Mo -1.84 5.18 -0.05", "Mo -3.68 2.59 -0.05", "Mo 2.74 0.00 -0.04", "Mo 4.54 2.57 -0.04", "Mo 0.91 -2.56 -0.04", "Mo -1.82 -2.55 -0.06", "Mo 3.62 5.15 -0.06"]}}, "as_the_other_functionals_relaxed_it": {"rev-vdW-DF2": {"lattice_longer_by_percent": 0.1, "bond_from_its_Si_to_Mo_ang": 2.55}, "vdW-DF2": {"lattice_longer_by_percent": 2.7, "bond_from_its_Si_to_Mo_ang": 2.62}}, "orbital_levels_from_the_vacuum_eV": {"about": "An empty level within 1.2 eV of the vacuum is left out.", "r²SCAN+rVV10": {"free_adsorbate": {"highest_filled": -5.36}}}, "runs_below": "They are those on the slab with its adsorbate, and any that ran out of memory. The references' had like inputs, and are left out with their warnings. The first steps were stopped after six on purpose, which the DFT code can call a failure.", "run_times": ["relaxations with a learned potential, and not DFT (77 atoms): 28 s on one shared H100.", "search for poses with the learned potential PET-MAD-S 1.6.0 and D3 (77 atoms): 1,049 s on 16 vCPUs (AMD EPYC).", "r²SCAN+rVV10 first steps from several poses in the DFT code, 4 runs (77 atoms): 1,365 to 2,394 s each on 8 vCPUs (AMD EPYC).", "r²SCAN+rVV10 relaxation, 3 runs (77 atoms): 230 to 1,680 s each on 8 vCPUs (AMD EPYC).", "run in the DFT code that needed more memory, 2 runs: 310 to 681 s each on 8 vCPUs (AMD EPYC).", "r²SCAN+rVV10 single point (77 atoms): 573 s on 16 vCPUs (AMD EPYC).", "r²SCAN+rVV10 single point, 2 runs (77 atoms): 517 to 893 s each on 8 vCPUs (AMD EPYC, Intel Xeon).", "rev-vdW-DF2 relaxation, 2 runs (77 atoms): 316 to 883 s each on 8 vCPUs (AMD EPYC).", "rev-vdW-DF2 single point, 2 runs (77 atoms): 145 to 192 s each on 8 vCPUs (AMD EPYC).", "vdW-DF2 relaxation, 2 runs (77 atoms): 558 to 2,380 s each on 8 vCPUs (AMD EPYC, Intel Xeon).", "vdW-DF2 single point, 2 runs (77 atoms): 96 to 121 s each on 16 vCPUs (AMD EPYC)."]}